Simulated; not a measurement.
{"formula": "La8Y2In", "space_group": "C2/m", "property": "magnetic ground state among collinear orders", "method": {"name": "r²SCAN", "program": "dft", "known_error": "On metals with no moment on V to Ni or in an f shell in our tests, it told rightly whether a magnet has a net moment or is an antiferromagnet in 4 of 7, gave moments to 7 of 18 that have no magnetic order, and made weak magnets' moments several times too large. Its competing phases and elements may have used any of our builds. Put on one zero, their energies agreed within 0.13 meV per atom in nine of ten, but about one magnetic run in fifty ended in another state."}, "notes": ["The moments are spins alone, and a site's is that within a sphere whose radius is about 0.4 of its atom's shortest bond.", "A label such as La1 counts that element's sites, in the structure's order.", "r²SCAN can give a metal moments that are too large, or that the real one lacks, and can choose the wrong order."], "caution": "Some of these results are doubtful; see the notes after them.", "values": {"magnetic_order": "antiferromagnetic", "kind_of_order_is_decided_in_this_method": true, "net_moment_μB_per_formula_unit": 0.0, "list_of_orders": [{"order": "the ground state's order (spins opposed in all of the La3–La3 pairs at 5.21 Å)", "energy_meV_per_magnetic_atom": -22}, {"order": "spins opposed in none of the Y–Y pairs at 3.64 Å and all at 6.42 Å (0.1 μB on La and 0.4 μB on Y)", "energy_meV_per_magnetic_atom": -3.3}, {"order": "parallel spins (0.2 μB on only 1/4 of the La and 0.4 μB on only half of the Y)", "energy_meV_per_magnetic_atom": -1.3}, {"order": "spins opposed in all of the La3–La4 pairs at 3.63 Å, none of the Y–Y pairs at 3.64 Å, all of the La3–La4 pairs at 3.69 Å, none of the La4–La4 pairs at 5.10 Å, none of the La3–La3 pairs at 5.21 Å and none of the Y–Y pairs at 6.42 Å (0.2 μB on Y)", "energy_meV_per_magnetic_atom": 0}]}, "structure": {"cell": {"a": 18.799, "b": 5.147, "c": 8.368, "beta": 106.46}, "sites": [["La", "4i", 0.0912, 0, 0.4468], ["La", "4i", 0.1759, 0, 0.9126], ["La", "4i", 0.3621, 0, 0.8173], ["La", "4i", 0.455, 0, 0.268], ["Y", "4i", 0.2738, 0, 0.3664], ["In", "2a", 0, 0, 0]], "relaxed_in": "r²SCAN", "starting_structure": "a calculated one from the Alexandria database"}, "ground_state": {"method": "r²SCAN", "program": "dft", "energy_above_hull_meV_per_atom": 37}, "notes_on_the_results": {"notes": ["By their coarse meshes of k-points, the list's energies can be several meV off.", "Spins are parallel out to 3.78 Å, and opposed in all of the La1–La3 pairs at 5.16 Å and in all of the La3–La3 pairs at 5.22 Å.", "This is the lowest state found from 41 collinear starts. The list's distances and energies, per magnetic atom, are from rougher runs with fewer k-points, on the structure relaxed from parallel spins. With the two compared states relaxed and with the full k-points, this state lies 29 meV per magnetic atom below the state that parallel spins led to. Some spins of a parallel start turned over by themselves, so there is no relaxed parallel state to compare with. The list leaves out further states, from −0.6 up. The atoms that count as magnetic here are half of the La."]}}